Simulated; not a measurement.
{"formula": "Ti2N2BrCl", "space_group": "Pmm2", "property": "spin–orbit splittings at the band edges", "method": {"name": "r²SCAN with spin–orbit coupling", "program": "dft", "known_error": "In our tests on 11 semiconductors with no atom heavier than tellurium, r²SCAN's split-off energies were typically 5% under the measured ones (in Carrier and Wei, arXiv:cond-mat/0403409), while its gaps are usually too narrow, and its spin splittings have had only one test against measurement (Sakano et al., arXiv:1205.3005)."}, "notes": ["The bands, and so the gap, were made self-consistent with spin–orbit coupling, with no atom moved."], "caution": "The crystal's structure or ground state is in some doubt; see the notes after the results.", "structure": {"cell": {"a": 3.304, "b": 3.917, "c": 8.07}, "sites": [["Ti", "1a", 0, 0, 0], ["Ti", "1d", 0.5, 0.5, 0.1891], ["N", "1b", 0, 0.5, 0.0503], ["N", "1c", 0.5, 0, 0.1391], ["Br", "1b", 0, 0.5, 0.4349], ["Cl", "1c", 0.5, 0, 0.7734]], "relaxed_in": "r²SCAN+rVV10", "starting_structure": "a calculated one from the Open Quantum Materials Database"}, "values": {"r²SCAN_gap_without_the_coupling_eV": 0.89, "r²SCAN_gap_with_the_coupling_eV": 0.89, "valence_top_at": "Γ", "conduction_bottom_at": "Γ", "valence_spin_splitting_meV": 0, "valence_spin_splitting_coefficient_α_eV_Å": "under 0.05", "conduction_spin_splitting_meV": 0, "conduction_spin_splitting_coefficient_α_eV_Å": "under 0.05"}, "ground_state": {"method": "r²SCAN+rVV10", "program": "dft", "energy_above_hull_meV_per_atom": 2, "magnetic_order": "none"}, "notes_on_the_results": {"notes": ["Without the coupling, neither edge is a threefold level that lies clear of the other bands, so no split-off energy is given.", "Spins at the valence edge: the band's two branches lie within 1 meV of each other. Near Γ they have no splitting that is linear in k, or one with a coefficient under 0.05 eV Å.", "Spins at the conduction edge: the band's two branches lie within 1 meV of each other. Near Γ they have no splitting that is linear in k, or one with a coefficient under 0.05 eV Å.", "The remaining notes are on the crystal's structure and ground state.", "At its size, the gap in r²SCAN+rVV10 is typically 20 to 40% too narrow, by our tests, and can be under half the real one."]}, "run_times": {"this_property": ["r²SCAN single point, 2 runs (6 atoms): 10 s (378 k-points) and 12 s (80 k-points) on 4 vCPUs (Intel Xeon).", "r²SCAN single point with band energies, 2 runs (6 atoms, 210 k-points): 12 s (bands at 5 k-points) and 14 s (bands at 225 k-points) on 4 vCPUs (Intel Xeon).", "r²SCAN+SOC single point with band energies (6 atoms, 144 k-points, with a search for the band edges over many further k-points): 13 s on 16 vCPUs (AMD EPYC).", "Together these used 6.7 vCPU-minutes."]}}